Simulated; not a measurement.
{"formula": "Mo2Pd3Pt4", "space_group": "C2/m", "property": "relaxed structure and formation energy", "method": {"name": "r²SCAN", "program": "dft", "known_error": "On alloys and other crystals with few anions or none in our tests, it missed measured formation enthalpies by 0.05 eV per atom and volumes by 1.5% on average. Its competing phases and elements may have used any of our builds. Put on one zero, their energies agreed within 0.13 meV per atom in nine of ten, but about one magnetic run in fifty ended in another state."}, "notes": ["A learned potential took the relaxation's first steps, and DFT finished it. No distortion of lower symmetry was looked for, except any that an order of spins or orbitals brings, so the crystal may be unstable against one.", "The values with spin–orbit coupling rest on a further run, with no atom moved. All the others leave it out.", "The hull is built from a list of measured and predicted phases of these elements, in the same method. Most of those were relaxed by a learned potential and then loosely by DFT, which in a few left the potential's cell as it was.", "In our tests the cohesive energies of 22 transition metals missed by 0.4 eV per atom on average, and a compound carries its elements' errors in proportion.", "The states at the Fermi level are averaged over about 0.1 eV.", "A label such as Pd1 counts that element's sites, in the structure's order.", "The formation energy is relative to bcc Mo, fcc Pd (ferromagnetic in r²SCAN, unlike the real metal; the moments lower that metal by about 10 meV per Pd atom) and fcc Pt.", "Our list of phases has no other structure of this formula, so none was compared."], "structure": {"cell": {"a": 8.765, "b": 3.899, "c": 8.311, "beta": 108.17}, "sites": [["Mo", "4i", 0.3305, 0, 0.7718], ["Pd", "2a", 0, 0, 0], ["Pd", "4i", 0.3287, 0, 0.442], ["Pt", "4i", 0.0011, 0, 0.3265], ["Pt", "4i", 0.3324, 0, 0.108]], "relaxed_in": "r²SCAN", "before_relaxation": {"source": "a calculated one from the Alexandria database", "space_group": "C2/m", "cell": {"a": 8.84, "b": 3.932, "c": 8.369, "beta": 108.3}, "sites": [["Mo", "4i", 0.3304, 0, 0.7722], ["Pd", "2a", 0, 0, 0], ["Pd", "4i", 0.329, 0, 0.4421], ["Pt", "4i", 0.0009, 0, 0.3265], ["Pt", "4i", 0.3325, 0, 0.1082]]}}, "values": {"formation_energy_eV_per_atom": -0.237, "energy_above_hull_meV_per_atom": 27, "cohesive_energy_eV_per_atom": 5.38, "band_gap_eV": 0.0, "states_at_fermi_level_per_eV_per_atom": 0.57, "unenhanced_sommerfeld_coefficient_mJ_per_K2_per_mol_of_atoms": 1.34, "density_g_per_cm3": 15.89, "volume_Å3_per_atom": 14.99, "magnetic_order": "none", "formation_energy_with_spin_orbit_eV_per_atom": -0.228, "band_gap_with_spin_orbit_eV": 0.0, "states_at_fermi_level_with_spin_orbit_per_eV_per_atom": 0.57, "dimensions_of_bonding": 3, "is_polar": false, "nearest_neighbours_Å": {"Mo–Pd": 2.71, "Pd–Pt": 2.71, "Pt–Pt": 2.74}, "neighbours": {"Mo": "5 Pd (2 at 2.71, 1 at 2.74 and 2 at 2.80 Å) and 7 Pt at 2.72 to 2.81 Å [cuboctahedron]", "Pd1": "8 Pt (2 at 2.71, 4 at 2.75 and 2 at 2.77 Å) and 4 Mo at 2.80 Å [cuboctahedron]", "Pd2": "3 Mo (2 at 2.71 and 1 at 2.74 Å), 6 Pt at 2.73 to 2.82 Å and 3 Pd (2 at 2.73 and 1 at 2.85 Å) [cuboctahedron]", "Pt1": "6 Pd at 2.71 to 2.82 Å, 3 Mo (2 at 2.72 and 1 at 2.76 Å) and 3 Pt (2 at 2.76 and 1 at 2.89 Å) [cuboctahedron]", "Pt2": "4 Pt (2 at 2.74 and 2 at 2.76 Å), 4 Pd (2 at 2.75, 1 at 2.77 and 1 at 2.79 Å) and 4 Mo (2 at 2.78, 1 at 2.79 and 1 at 2.81 Å) [cuboctahedron]"}, "shortest_distances_of_other_pairs_Å": {"Mo–Mo": 3.9}, "lowest_mixture_of_other_formulas": [{"formula": "MoPt2", "space_group": "Immm", "share_of_atoms": 0.5, "formation_energy_eV_per_atom": -0.387, "structure_is_from": "the Materials Project"}, {"formula": "MoPd6Pt2", "space_group": "C2/m", "share_of_atoms": 0.5, "formation_energy_eV_per_atom": -0.141, "structure_is_by_analogy": true}], "energy_above_that_mixture_meV_per_atom": 27}, "notes_on_the_results": {"notes": ["No lower state came from starting with parallel or opposed spins."]}, "run_times": {"relaxation_and_ground_state": ["The learned potential PET-MAD, first guess at the structure, which DFT may not use (9 atoms): 16 s on 4 vCPUs (AMD EPYC).", "r²SCAN single point, 9 runs (9 atoms): from 14 s (240 k-points, light settings) to 40 s (240 k-points, spin-polarised, light settings) on 4 vCPUs (AMD EPYC), summing to 3.4 min.", "r²SCAN single point, 5 runs: from 9 s (9 atoms, 675 k-points) to 29 s (18 atoms, 144 k-points, spin-polarised, light settings) on 16 vCPUs (AMD EPYC), summing to 1.8 min.", "r²SCAN relaxation, 2 runs (9 atoms): 11 s (288 k-points, 6 steps) and 17 s (675 k-points, 3 steps) on 16 vCPUs (AMD EPYC).", "r²SCAN single point with band energies (9 atoms, 320 k-points, bands at 432 k-points): 23 s on 16 vCPUs (AMD EPYC).", "r²SCAN single point with density of states (9 atoms, 144 k-points, 1,152-point k-mesh for the density of states): 11 s on 16 vCPUs (AMD EPYC).", "r²SCAN+SOC single point with density of states (9 atoms, 144 k-points, 1,152-point k-mesh for the density of states): 30 s on 16 vCPUs (AMD EPYC).", "Together these used 67 vCPU-minutes."]}}